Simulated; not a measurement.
{"formula": "Mg2Ni3Ga", "space_group": "P6_3/mmc", "property": "relaxed structure and formation energy", "method": {"name": "r²SCAN", "program": "dft", "known_error": "On alloys and other crystals with few anions or none in our tests, it missed measured formation enthalpies by 0.05 eV per atom and volumes by 1.5% on average. Its competing phases and elements may have used any of our builds. Put on one zero, their energies agreed within 0.13 meV per atom in nine of ten, but about one magnetic run in fifty ended in another state."}, "notes": ["A learned potential took the relaxation's first steps, and DFT finished it. No distortion of lower symmetry was looked for, except any that an order of spins or orbitals brings, so the crystal may be unstable against one.", "The hull is built from a list of measured and predicted phases of these elements, in the same method. Most of those were relaxed by a learned potential and then loosely by DFT, which in a few left the potential's cell as it was.", "In our tests the cohesive energies of 22 transition metals missed by 0.4 eV per atom on average, and a compound carries its elements' errors in proportion.", "The states at the Fermi level are averaged over about 0.1 eV.", "The formation energy is relative to hcp Mg, ferromagnetic fcc Ni and α-Ga."], "caution": "Some of these results are doubtful; see the notes after them.", "structure": {"cell": {"a": 4.973, "c": 7.553}, "sites": [["Mg", "4f", "1/3", "2/3", 0.0655], ["Ni", "6h", 0.8274, 0.6548, 0.25], ["Ga", "2a", 0, 0, 0]], "relaxed_in": "r²SCAN", "before_relaxation": {"source": "a guess, made by putting other elements into another crystal's structure, and relaxing or resizing it with learned potentials", "space_group": "P6_3/mmc", "cell": {"a": 4.969, "c": 7.538}, "sites": [["Mg", "4f", "1/3", "2/3", 0.0656], ["Ni", "6h", 0.8275, 0.655, 0.25], ["Ga", "2a", 0, 0, 0]]}}, "values": {"formation_energy_eV_per_atom": -0.325, "energy_above_hull_meV_per_atom": 0, "cohesive_energy_eV_per_atom": 3.69, "band_gap_eV": 0.0, "states_at_fermi_level_per_eV_per_atom": 0.45, "unenhanced_sommerfeld_coefficient_mJ_per_K2_per_mol_of_atoms": 1.07, "density_g_per_cm3": 6.04, "volume_Å3_per_atom": 13.48, "magnetic_order": "none", "dimensions_of_bonding": 3, "is_polar": false, "nearest_neighbours_Å": {"Ni–Ga": 2.4, "Ni–Ni": 2.4, "Mg–Ni": 2.76}, "neighbours": {"Mg": "9 Ni (3 at 2.76 and 6 at 2.85 Å), 4 Mg (1 at 2.79 and 3 at 3.04 Å) and 3 Ga at 2.91 Å", "Ni": "4 Ni (2 at 2.40 and 2 at 2.57 Å), 2 Ga at 2.40 Å and 6 Mg (2 at 2.76 and 4 at 2.85 Å) [icosahedron]", "Ga": "6 Ni at 2.40 Å and 6 Mg at 2.91 Å [icosahedron]"}, "shortest_distances_of_other_pairs_Å": {"Ga–Ga": 3.78}, "lowest_mixture_of_other_formulas": [{"formula": "Mg4Ni5Ga3", "space_group": "Amm2", "share_of_atoms": 0.667, "formation_energy_eV_per_atom": -0.355, "structure_is_from": "our own calculations"}, {"formula": "MgNi2", "space_group": "P6_3/mmc", "share_of_atoms": 0.333, "formation_energy_eV_per_atom": -0.167, "structure_is_from": "the Materials Project"}], "energy_above_that_mixture_meV_per_atom": -32}, "notes_on_the_results": {"notes": ["Another structure of this formula, one from OQMD in space group R-3m, lies 2 meV per atom below the crystal, which counts as a tie, and has nearly the same volume.", "The relaxed crystal is itself among the listed phases, one built by analogy with a form of Mg₂Cu₃Ga.", "No lower state came from starting with parallel spins."]}, "run_times": {"relaxation_and_ground_state": ["The learned potential PET-OMat, first guess at the structure, which DFT may not use (12 atoms): 11 s on 4 vCPUs (AMD EPYC).", "r²SCAN single point, 5 runs (12 atoms): from 9 s (245 k-points, light settings) to 19 s (700 k-points) on 4 vCPUs (Intel Xeon), summing to 73 s.", "r²SCAN relaxation (12 atoms, 320 k-points, 5 steps): 5 s on 16 vCPUs (AMD EPYC).", "r²SCAN single point with band energies (12 atoms, 384 k-points, bands at 129 k-points): 12 s on 16 vCPUs (Intel Xeon).", "Together these used 10 vCPU-minutes."]}}